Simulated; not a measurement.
{"subject": "A step of wet etching: the Si–N bond of SiF₂–NH in the ring SiF₂NH(SiH₂NH)₂, attacked in water by HF with H₃O⁺, with 3 further water molecules", "context": "The cluster is a free molecule that stands for one site of silicon nitride, with no lattice to hold it. The etchant is met in acidified HF. Clusters and etchants are crossed systematically, so this needn't be a workable etch, and one step's rate isn't a film's etch rate.", "cluster_smiles": "F[Si:1]1(F)N[SiH2]N[SiH2][NH:2]1", "etchant_smiles": "[FH:3].[OH3+]", "numbered_atoms": "1 is the centre, 2 leaves it, and 3 or an atom like it attacks. Protons on N, O, S and halogens are free to move, so the names are of the starting forms.", "total_charge": 1, "method": {"search": "A learned potential (OrbMol-v2), with a correction for the solvent that we fitted to DFT, searched at random for the complexes, intermediates and saddles, with protons passing directly or by way of the other molecules. It kept only paths on which the named etchant breaks the named bond, though a water may bind the centre too, and which leave the cluster's other bonds whole. So an attack by another of the molecules, on another bond or on a capping group may be faster. Most of that search ran on a quicker network that we taught to copy the potential, which then refined the lowest. All structures are closed shells, so no path by way of radicals, or of the solid's own electrons and holes, was searched.", "structures_and_vibrations": "B3LYP-D4 in PySCF, in a C-PCM continuum of water with SMD's radii (but at least 2 Å for metals), then converged the lowest candidates, followed each saddle downhill to both its ends by relaxations in short steps, and gave the vibrations, by differences of its forces. Its basis is def2-SVP on H to F, and def2-TZVP on heavier atoms without the main groups' f functions, with diffuse functions on N, chalcogens and halogens. Every structure, vibration and energy here is from DFT or beyond. ", "energies": "Final energies are single points by PySCF, in the def2-TZVPD basis with density fitting, in SMD's continuum of water at 25 °C, with SMD18's radii for Br and I and at least 2 Å for each metal. Elements past Kr have def2's scalar-relativistic core potentials, and there is no other relativity, no spin–orbit coupling and no counterpoise correction. The second continuum is C-PCM, with 1.2 times the van der Waals radii (1.32 Å for H, and at least 2.4 Å for metals) and no surface tensions. The values in a vacuum are on the same structures. There most ions with two or more negative charges don't bind their last electrons, which only the basis holds in. CCSD(T) is a composite estimate of its basis limit in a vacuum, with ωB97M-V's solvation energy added: Hartree–Fock in quadruple zeta, MP2's correlation extrapolated from triple and quadruple zeta (both by PySCF), and Psi4's DLPNO-CCSD(T) less its local MP2 in triple zeta, with its normal cut-offs, but for a tight one on pairs and looser ones on triples. The bases are jun-cc-pV(n+d)Z for H, B to F and Al to Cl, cc-pwCVnZ for the d block, and aug-cc-pwCVnZ less its highest diffuse shell for the heavier p block, with core potentials from Cu on. The d block's outer cores and the heavier p block's d shells are correlated, and other cores are frozen. On 14 small reactions of ours, the local approximation was 0.014 eV (0.6% of their mean size) from canonical CCSD(T) on average, and at most 0.04 eV (3%), and bound every complex a little too weakly.", "charges_and_bond_orders": "Charges, Wiberg's bond orders (both in intrinsic atomic orbitals) and frontier levels are ωB97M-V's in SMD. Atoms are numbered by their lines in that point's own structure, and angles are in degrees.", "free_energies": "A free energy adds to each method's energy the zero-point and thermal terms of a rigid rotor and harmonic oscillator, with Grimme's free-rotor entropy for soft modes, at 1 mol/L. Each state is the lowest arrangement that was found for it, with no symmetry number or entropy of conformers, so values are for one bond. Changes of conformer and of hydrogen bonds, the moves of protons away from an intermediate's centre or within the reactants' and products' complexes, and a metal's uptake of water are all taken to be fast.", "barriers_and_rates": "The barrier is the largest rise in free energy along the path, from the separate reactants, their complex, or any intermediate that is reached before that rise's top. B3LYP-D4, with estimated thermal terms, judges which minima off the path are so reached. But where such a minimum seemed deep enough to raise the barrier, and its way in lay within about 30 kJ/mol of that top, ωB97M-V at 25 °C settles it for all methods. Every method's barrier is along the path that is lowest by ωB97M-V, which needn't be its own lowest. Rates are Eyring's, with no tunnelling or recrossing. The continuum is that of pure water at 25 °C at every temperature, which is a rough stand-in for a hot or concentrated bath, and its own entropy is counted in the energy. Bringing molecules together costs a gas's entropy here, so a barrier from the separate reactants probably grows too fast with temperature, by roughly 15 kJ/mol in 100 K, and these rates give no reliable activation energy."}, "known_errors": "These calculations missed their check against measurements, in every method. On 31 measured rates of molecules in water, ωB97M-V's barriers are 13 kJ/mol (17%) off on average, which is over a hundredfold in rate. It orders 49 of 53 clearly different pairs of molecules' rates rightly, but its differences are about as far off as the measured ones are large. Against 19 etch rates of Si, Ge and their compounds, each taken as one site's barrier, it's 27 kJ/mol (30%) off, and orders only 16 of 21 clear pairs rightly, so it doesn't predict selectivities. Its 22 activation energies are 30 kJ/mol (51%) too low on average. No molecule tested an oxidation, fluoride's attack on Si, or any bond of Si or Ge but Si–O, and nothing tested HfO₂, ZrO₂, a low-k film or any III–V compound but AlN. For Si–N bonds, ωB97M-V's barriers are 38 kJ/mol (40%) too low on average against six etch rates of silicon nitride, and they wrongly make it faster than silica in dilute HF. In our own tests, three new searches in place of the one, with an earlier and less thorough way of following them up, moved 102 barriers by 4 kJ/mol (6%) on average, 13 of them by over 10, and by at most 26. Converging and vibrating the structures again in a triple-zeta basis on every atom moved 21 smaller cases' barriers by 1.2 kJ/mol (1.4%) on average, and by at most 4. The forces leave out the grid's response. Adding it, on a finer grid, moved 34 structures' free energies by 0.3 kJ/mol on average (0.4% of a typical barrier), and by at most 3.", "separate_reactants": {"about": "The zero of every level is the cluster alone at 1 mol/L, and the etchant together with its waters at 1 mol/L, each in the continuum. That leaves out the coming together of HF and H₃O⁺ from a dilute bath, whose free energy is +21 kJ/mol by ωB97M-V at 1 mol/L, from three waters round each.", "cluster": {"centre": "Si2", "centre's_charge": 1.97, "centre's_neighbours": [{"atoms": "Si2–N8", "group": "NH(Si), which leaves", "length_ang": 1.686, "bond_order": 0.83, "charge": -1.22, "hydrogen_bonds_accepted": 0}, {"atoms": "Si2–F1", "group": "F", "length_ang": 1.616, "bond_order": 0.62, "charge": -0.58, "hydrogen_bonds_accepted": 0, "angle_from_the_leaving_atom": 112}, {"atoms": "Si2–F3", "group": "F", "length_ang": 1.614, "bond_order": 0.63, "charge": -0.58, "hydrogen_bonds_accepted": 0, "angle_from_the_leaving_atom": 110}, {"atoms": "Si2–N4", "group": "NH(Si)", "length_ang": 1.685, "bond_order": 0.83, "charge": -1.22, "hydrogen_bonds_accepted": 0, "angle_from_the_leaving_atom": 111}], "highest_filled_eV": -9.753, "lowest_empty_eV": 0.739, "imaginary_modes_counted_as_real_per_cm": ["31i", "10i"]}, "etchant_with_its_waters": {"molecules": "HF + H₃O⁺ + 3 H₂O", "highest_filled_eV": -12.274, "imaginary_modes_counted_as_real_per_cm": ["30i"]}}, "mechanism": "associative: the centre takes a new group, and the bond breaks afterwards", "lowest_path_found": [{"point": "saddle 1", "what": "Between the two ends of its descents, Si2–F9 forms and H21 moves from F9 to O11.", "unstable_mode_per_cm": "71i", "that_mode_mostly_changes": ["O11–H21", "Si2–F9", "F9–H21"], "free_energy_at_25_C_kJ_per_mol": {"ωB97M-V": 24.3, "PBE0-D3(BJ)": 33.0, "r²SCAN-D4": 31.5, "LC-ωPBE-D3(BJ)": 27.0, "ωB97M-V in C-PCM": 21.2}, "energy_without_thermal_terms_by_ωB97M-V_kJ_per_mol": -31.5, "centre": "Si2", "centre's_charge": 1.98, "centre's_neighbours": [{"atoms": "Si2–N8", "group": "NH(Si), which leaves", "length_ang": 1.695, "bond_order": 0.79, "charge": -1.21, "hydrogen_bonds_accepted": 0}, {"atoms": "Si2–F1", "group": "F", "length_ang": 1.61, "bond_order": 0.63, "charge": -0.58, "hydrogen_bonds_accepted": 0, "angle_from_the_leaving_atom": 108}, {"atoms": "Si2–F3", "group": "F", "length_ang": 1.607, "bond_order": 0.63, "charge": -0.58, "hydrogen_bonds_accepted": 0, "angle_from_the_leaving_atom": 114}, {"atoms": "Si2–N4", "group": "NH(Si)", "length_ang": 1.695, "bond_order": 0.79, "charge": -1.21, "hydrogen_bonds_accepted": 0, "angle_from_the_leaving_atom": 111}, {"atoms": "Si2–F9", "group": "FH", "length_ang": 2.834, "bond_order": 0.04, "charge": -0.6, "hydrogen_bonds_accepted": 0, "angle_from_the_leaving_atom": 73}], "other_changing_bonds": [{"atoms": "F9–H21", "length_ang": 1.122, "bond_order": 0.42}, {"atoms": "O11–H21", "length_ang": 1.226, "bond_order": 0.4}]}, {"point": "intermediate 1", "what": "an adduct", "molecules": "Si₃H₈N₃F₃ + H₃O⁺ + 3 H₂O", "free_energy_at_25_C_kJ_per_mol": {"ωB97M-V": 6.6, "PBE0-D3(BJ)": 13.4, "r²SCAN-D4": 10.1, "LC-ωPBE-D3(BJ)": 10.3, "ωB97M-V in C-PCM": 8.2}, "energy_without_thermal_terms_by_ωB97M-V_kJ_per_mol": -78.6, "centre": "Si2", "centre's_charge": 1.92, "centre's_neighbours": [{"atoms": "Si2–N8", "group": "NH(Si), which leaves", "length_ang": 1.756, "bond_order": 0.69, "charge": -1.17, "hydrogen_bonds_accepted": 1}, {"atoms": "Si2–F1", "group": "F", "length_ang": 1.791, "bond_order": 0.39, "charge": -0.6, "hydrogen_bonds_accepted": 1, "angle_from_the_leaving_atom": 86}, {"atoms": "Si2–F3", "group": "F", "length_ang": 1.673, "bond_order": 0.54, "charge": -0.63, "hydrogen_bonds_accepted": 0, "angle_from_the_leaving_atom": 95}, {"atoms": "Si2–N4", "group": "NH(Si)", "length_ang": 1.735, "bond_order": 0.73, "charge": -1.18, "hydrogen_bonds_accepted": 0, "angle_from_the_leaving_atom": 115}, {"atoms": "Si2–F9", "group": "F", "length_ang": 1.643, "bond_order": 0.59, "charge": -0.57, "hydrogen_bonds_accepted": 1, "angle_from_the_leaving_atom": 122}]}, {"point": "saddle 2", "what": "Between the two ends of its descents, H25 moves from O10 to O11 and H26 moves from O11 to N8.", "unstable_mode_per_cm": "945i", "that_mode_mostly_changes": ["N8–H26", "O11–H26"], "free_energy_at_25_C_kJ_per_mol": {"ωB97M-V": 22.0, "PBE0-D3(BJ)": 24.7, "r²SCAN-D4": 20.0, "LC-ωPBE-D3(BJ)": 22.2, "ωB97M-V in C-PCM": 21.2}, "energy_without_thermal_terms_by_ωB97M-V_kJ_per_mol": -55.4, "centre": "Si2", "centre's_charge": 1.95, "centre's_neighbours": [{"atoms": "Si2–N8", "group": "NH(Si), which leaves", "length_ang": 1.805, "bond_order": 0.59, "charge": -1.08, "hydrogen_bonds_accepted": 1}, {"atoms": "Si2–F1", "group": "F", "length_ang": 1.671, "bond_order": 0.54, "charge": -0.63, "hydrogen_bonds_accepted": 0, "angle_from_the_leaving_atom": 93}, {"atoms": "Si2–F3", "group": "F", "length_ang": 1.628, "bond_order": 0.63, "charge": -0.58, "hydrogen_bonds_accepted": 0, "angle_from_the_leaving_atom": 118}, {"atoms": "Si2–N4", "group": "NH(Si)", "length_ang": 1.722, "bond_order": 0.75, "charge": -1.19, "hydrogen_bonds_accepted": 0, "angle_from_the_leaving_atom": 114}, {"atoms": "Si2–F9", "group": "F", "length_ang": 1.773, "bond_order": 0.4, "charge": -0.61, "hydrogen_bonds_accepted": 1, "angle_from_the_leaving_atom": 85}], "other_changing_bonds": [{"atoms": "N8–H26", "length_ang": 1.318, "bond_order": 0.4}, {"atoms": "O10–H25", "length_ang": 1.566, "bond_order": 0.17}, {"atoms": "O11–H25", "length_ang": 1.023, "bond_order": 0.66}, {"atoms": "O11–H26", "length_ang": 1.207, "bond_order": 0.43}]}, {"point": "intermediate 2", "what": "an adduct", "molecules": "Si₃H₈N₃F₃ + H₃O⁺ + 3 H₂O", "free_energy_at_25_C_kJ_per_mol": {"ωB97M-V": -16.1, "PBE0-D3(BJ)": -12.4, "r²SCAN-D4": -15.2, "LC-ωPBE-D3(BJ)": -14.0, "ωB97M-V in C-PCM": -13.6}, "energy_without_thermal_terms_by_ωB97M-V_kJ_per_mol": -99.6, "note": "It's the same molecule as intermediate 3, but for its conformer and any protons away from the centre, with a like group named as the one that leaves. So no saddle need be crossed between them.", "centre": "Si2", "centre's_charge": 1.95, "centre's_neighbours": [{"atoms": "Si2–N8", "group": "NH₂(Si), which leaves", "length_ang": 1.991, "bond_order": 0.43, "charge": -0.95, "hydrogen_bonds_accepted": 0}, {"atoms": "Si2–F1", "group": "F", "length_ang": 1.643, "bond_order": 0.57, "charge": -0.58, "hydrogen_bonds_accepted": 1, "angle_from_the_leaving_atom": 85}, {"atoms": "Si2–F3", "group": "F", "length_ang": 1.626, "bond_order": 0.61, "charge": -0.59, "hydrogen_bonds_accepted": 0, "angle_from_the_leaving_atom": 87}, {"atoms": "Si2–N4", "group": "NH(Si)", "length_ang": 1.707, "bond_order": 0.81, "hydrogen_bonds_accepted": 0, "angle_from_the_leaving_atom": 92}, {"atoms": "Si2–F9", "group": "F", "length_ang": 1.689, "bond_order": 0.53, "charge": -0.6, "hydrogen_bonds_accepted": 1, "angle_from_the_leaving_atom": 174}]}, {"point": "saddle 3", "what": "Between the two ends of its descents, Si2–N8 breaks.", "unstable_mode_per_cm": "62i", "that_mode_mostly_changes": ["Si2–N8"], "free_energy_at_25_C_kJ_per_mol": {"PBE0-D3(BJ)": -1.9, "r²SCAN-D4": -6.1, "LC-ωPBE-D3(BJ)": 0.1, "ωB97M-V in C-PCM": -9.8}, "energy_without_thermal_terms_by_ωB97M-V_kJ_per_mol": -80.5, "centre": "Si2", "centre's_charge": 2.03, "centre's_neighbours": [{"atoms": "Si2–N8", "group": "NH₂(Si), which leaves", "length_ang": 2.657, "bond_order": 0.14, "charge": -1.0, "hydrogen_bonds_accepted": 0}, {"atoms": "Si2–F1", "group": "F", "length_ang": 1.596, "bond_order": 0.65, "charge": -0.57, "hydrogen_bonds_accepted": 0, "angle_from_the_leaving_atom": 76}, {"atoms": "Si2–F3", "group": "F", "length_ang": 1.611, "bond_order": 0.61, "charge": -0.56, "hydrogen_bonds_accepted": 1, "angle_from_the_leaving_atom": 75}, {"atoms": "Si2–N4", "group": "NH(Si)", "length_ang": 1.673, "bond_order": 0.85, "charge": -1.21, "hydrogen_bonds_accepted": 0, "angle_from_the_leaving_atom": 85}, {"atoms": "Si2–F9", "group": "F", "length_ang": 1.617, "bond_order": 0.62, "charge": -0.59, "hydrogen_bonds_accepted": 0, "angle_from_the_leaving_atom": 171}], "other_imaginary_modes_counted_as_real_per_cm": ["13i"]}, {"point": "the products' complex", "molecules": "Si₃H₁₁N₃OF₃⁺ + 3 H₂O", "free_energy_at_25_C_kJ_per_mol": {"ωB97M-V": -88.2, "PBE0-D3(BJ)": -76.5, "r²SCAN-D4": -83.2, "LC-ωPBE-D3(BJ)": -81.1, "ωB97M-V in C-PCM": -96.7}, "energy_without_thermal_terms_by_ωB97M-V_kJ_per_mol": -174.4, "centre": "Si2", "centre's_charge": 2.0, "centre's_neighbours": [{"atoms": "Si2–N8", "group": "NH₃(Si), which leaves", "length_ang": 4.235, "bond_order": 0, "charge": -0.79, "hydrogen_bonds_accepted": 0}, {"atoms": "Si2–F1", "group": "F", "length_ang": 1.672, "bond_order": 0.56, "charge": -0.62, "hydrogen_bonds_accepted": 0}, {"atoms": "Si2–F3", "group": "F", "length_ang": 1.63, "bond_order": 0.6, "charge": -0.6, "hydrogen_bonds_accepted": 0}, {"atoms": "Si2–N4", "group": "NH₂(Si)", "length_ang": 1.969, "bond_order": 0.44, "charge": -0.96, "hydrogen_bonds_accepted": 0}, {"atoms": "Si2–F9", "group": "F", "length_ang": 1.638, "bond_order": 0.58, "charge": -0.58, "hydrogen_bonds_accepted": 0}, {"atoms": "Si2–O12", "group": "OH", "length_ang": 1.641, "bond_order": 0.75, "charge": -0.91, "hydrogen_bonds_accepted": 1}]}], "barrier": {"at_25_C_kJ_per_mol": {"ωB97M-V": 24.3, "PBE0-D3(BJ)": 33.0, "r²SCAN-D4": 31.5, "LC-ωPBE-D3(BJ)": 27.0, "ωB97M-V in C-PCM": 21.2}, "range_over_the_methods_kJ_per_mol": 11.8, "that_range_as_percent_of_ωB97M-V's_barrier": 49, "by_ωB97M-V_it_runs": "from the separate reactants to saddle 1", "its_parts_by_ωB97M-V_kJ_per_mol": {"energy_in_a_vacuum": -68.1, "the_continuum": 36.7, "zero_point_energy": 6.4, "thermal_enthalpy": 6.1, "minus_T_times_entropy": 43.2}, "the_same_rise_by_the_structures'_B3LYP-D4_kJ_per_mol": 30.4}, "rates": [{"celsius": 25, "barrier_by_ωB97M-V_kJ_per_mol": 24.3, "log10_of_the_rate_per_second_with_1_mol_per_L_of_etchant_with_its_parts_together": {"ωB97M-V": 8.5, "PBE0-D3(BJ)": 7.0, "r²SCAN-D4": 7.3}}, {"celsius": 80, "barrier_by_ωB97M-V_kJ_per_mol": 33.4, "log10_of_the_rate_per_second_with_1_mol_per_L_of_etchant_with_its_parts_together": {"ωB97M-V": 7.9, "PBE0-D3(BJ)": 6.7, "r²SCAN-D4": 6.9, "LC-ωPBE-D3(BJ)": 7.6, "ωB97M-V in C-PCM": 8.0}}], "no_reactants'_complex": "By ωB97M-V at 25 °C, the lowest that was found lies above both the separate reactants and a saddle or held point that leads on from it, so it's left out, and the path starts from the separate reactants.", "other_minima": [{"point": "intermediate 3", "what": "an adduct", "molecules": "Si₃H₈N₃F₃ + H₃O⁺ + 3 H₂O", "energy_without_thermal_terms_by_ωB97M-V_kJ_per_mol": -93.2, "note": "It's the same molecule as intermediate 2, but for its conformer and any protons away from the centre, with a like group named as the one that leaves. So no saddle need be crossed between them.", "centre": "Si2", "centre's_charge": 1.96, "centre's_neighbours": [{"atoms": "Si2–N8", "group": "NH(Si), which leaves", "length_ang": 1.725, "bond_order": 0.77, "hydrogen_bonds_accepted": 1}, {"atoms": "Si2–F1", "group": "F", "length_ang": 1.644, "bond_order": 0.58, "charge": -0.58, "hydrogen_bonds_accepted": 1, "angle_from_the_leaving_atom": 122}, {"atoms": "Si2–F3", "group": "F", "length_ang": 1.67, "bond_order": 0.55, "charge": -0.63, "hydrogen_bonds_accepted": 0, "angle_from_the_leaving_atom": 93}, {"atoms": "Si2–N4", "group": "NH₂(Si)", "length_ang": 1.986, "bond_order": 0.43, "charge": -0.94, "hydrogen_bonds_accepted": 0, "angle_from_the_leaving_atom": 93}, {"atoms": "Si2–F9", "group": "F", "length_ang": 1.63, "bond_order": 0.6, "charge": -0.59, "hydrogen_bonds_accepted": 0, "angle_from_the_leaving_atom": 123}]}], "net_reaction": {"about": "That bond's reaction with the neutral reagent, between separate molecules in the continuum with no explicit water, each at 1 mol/L but for water, which is pure. Against eight measured equilibria, ωB97M-V's net reactions are 28 kJ/mol (109%) too favourable for the four in which HF replaces a borate's OH, and 6 (47%) off on average for the rest. Against the NBS tables (Wagman et al., J. Phys. Chem. Ref. Data 11, Suppl. 2, 1982), ωB97M-V in SMD hydrates a lone HF 14 kJ/mol (43%) too weakly, and a water 4 kJ/mol (16%) too strongly, which by itself makes the side with HF too high.", "smiles": "F + F[Si]1(F)N[SiH2]N[SiH2]N1 >> N[SiH2]N[SiH2]N[Si](F)(F)F", "free_energy_at_25_C_kJ_per_mol": {"ωB97M-V": -41.8, "PBE0-D3(BJ)": -37.8, "r²SCAN-D4": -48.6, "LC-ωPBE-D3(BJ)": -34.9, "CCSD(T)": -40.2, "ωB97M-V in C-PCM": -42.2}, "energy_without_thermal_terms_by_ωB97M-V_kJ_per_mol": -81.9}, "other_saddles_or_held_points": {"about": "These are the structures' own B3LYP-D4 energies, with no thermal terms, above the separate reactants. None is on the paths above.", "list": [{"between": ["an adduct", "an adduct"], "is_a_saddle": true, "energy_kJ_per_mol": -119.1, "changing_bonds_ang": ["O–H 1.15", "O–H 1.28"]}, {"between": ["the products' complex", "an adduct"], "is_a_saddle": true, "energy_kJ_per_mol": -78.1, "changing_bonds_ang": ["Si–N 2.84"]}, {"between": ["intermediate 3", "an adduct"], "is_a_saddle": true, "energy_kJ_per_mol": -61.6, "changing_bonds_ang": ["N–H 1.26", "O–H 1.26"]}, {"between": ["an adduct", "an adduct"], "is_a_saddle": true, "energy_kJ_per_mol": -54.2, "changing_bonds_ang": ["Si–O 3.07"]}]}, "starts_in_the_search": 9027, "series": ["SiF₂ in a ring of NH and SiH₂, in which what changes is the ring's size", "SiF₂–NH in the ring SiF₂NH(SiH₂NH)₂ with each etchant"], "structures_ang": {"the separate cluster": ["F -2.039 1.115 1.892", "Si -0.765 0.181 1.550", "F -0.505 -0.470 3.004", "N 0.544 1.108 1.037", "Si 1.443 1.020 -0.452", "N 0.535 0.011 -1.515", "Si -0.592 -1.253 -1.204", "N -1.136 -1.027 0.433", "H 0.889 1.803 1.705", "H 1.594 2.366 -1.055", "H 2.806 0.498 -0.174", "H 0.693 0.199 -2.508", "H -0.015 -2.618 -1.315", "H -1.705 -1.165 -2.182", "H -1.747 -1.770 0.783"], "saddle 1": ["F 2.749 3.278 1.502", "Si 2.228 1.794 1.158", "F 3.576 0.948 1.384", "N 1.678 1.777 -0.445", "Si 0.343 0.941 -1.132", "N -0.890 0.656 0.195", "Si -0.456 0.506 1.971", "N 0.987 1.399 2.242", "F 1.453 -0.873 0.596", "O -2.722 2.775 0.026", "O 0.368 -2.845 -0.074", "O 1.458 -3.587 -2.395", "O -2.126 -1.844 -0.463", "H 2.115 2.461 -1.070", "H 0.591 -0.352 -1.782", "H -0.336 1.850 -2.077", "H -1.592 1.441 0.125", "H -1.559 1.187 2.678", "H -0.466 -0.925 2.302", "H 1.024 1.881 3.145", "H 0.954 -1.827 0.277", "H 1.113 -4.421 -2.753", "H 0.742 -3.137 -0.954", "H -2.736 3.303 0.840", "H -0.573 -2.577 -0.242", "H -2.467 3.405 -0.668", "H 1.291 -2.932 -3.092", "H -1.426 -0.208 -0.061", "H -2.830 -2.157 0.128", "H -2.492 -1.917 -1.359"], "intermediate 1": ["F -0.859 -0.743 -0.083", "Si 0.873 -1.063 -0.409", "F 2.489 -1.301 -0.773", "N 0.511 -2.733 -0.106", "Si -0.698 -3.126 1.027", "N -0.515 -1.975 2.499", "Si 0.058 -0.204 2.314", "N 1.184 -0.089 1.020", "F 0.623 -0.380 -1.882", "O -0.521 3.023 -1.524", "O 1.217 2.733 0.327", "O 0.656 1.896 -3.528", "O -2.362 1.402 -0.781", "H 1.284 -3.393 -0.192", "H -0.446 -4.459 1.606", "H -2.102 -2.963 0.628", "H -1.414 -1.964 3.008", "H 0.742 0.063 3.593", "H -1.178 0.573 2.178", "H 2.163 -0.086 1.316", "H -1.290 2.394 -1.256", "H 2.115 2.953 0.032", "H -0.097 2.628 -2.366", "H -2.977 1.162 -1.492", "H 0.192 2.941 -0.783", "H 1.238 1.768 0.536", "H 0.130 1.812 -4.339", "H 0.730 0.991 -3.171", "H 0.135 -2.434 3.158", "H -1.882 0.575 -0.556"], "saddle 2": ["F 3.421 -1.166 -0.779", "Si 1.771 -0.910 -0.850", "F 1.884 -0.398 -2.391", "N 1.330 -2.493 -0.336", "Si -0.144 -2.744 0.486", "N -0.429 -1.326 1.665", "Si 0.460 0.282 1.615", "N 1.806 0.321 0.471", "F 0.040 -0.534 -0.936", "O -0.701 3.224 -1.164", "O 1.743 2.620 -0.569", "O -2.995 -0.415 1.175", "O -2.235 0.916 -1.164", "H 2.090 -3.144 -0.135", "H -0.041 -3.923 1.365", "H -1.366 -2.772 -0.329", "H -1.455 -1.059 1.552", "H 1.000 0.459 2.972", "H -0.552 1.275 1.245", "H 2.710 0.303 0.959", "H -1.299 2.437 -1.201", "H 2.299 2.650 -1.367", "H -0.799 3.666 -2.021", "H -1.469 0.321 -1.292", "H 0.788 2.848 -0.855", "H 1.782 1.512 -0.092", "H -3.634 -1.117 0.979", "H -2.866 0.065 0.323", "H -0.351 -1.697 2.623", "H -2.791 0.797 -1.950"], "intermediate 2": ["F 2.063 -0.063 0.783", "Si 1.796 -0.770 -0.676", "F 2.994 -1.782 -1.108", "N 0.355 -0.599 -1.575", "Si -1.172 -1.406 -1.669", "N -1.661 -1.709 -0.019", "Si -0.531 -2.035 1.243", "N 1.048 -2.277 0.387", "F 2.545 0.535 -1.446", "O 0.934 1.894 2.472", "O 0.871 2.780 -1.547", "O -0.606 2.665 0.565", "O -2.582 1.030 0.543", "H 0.420 0.156 -2.260", "H -2.129 -0.506 -2.348", "H -1.100 -2.688 -2.412", "H -2.549 -2.212 0.079", "H -0.884 -3.265 1.977", "H -0.303 -0.903 2.157", "H 1.777 -2.504 1.077", "H -0.034 2.677 -0.284", "H 1.004 -3.118 -0.206", "H -0.012 2.365 1.345", "H 0.435 1.546 3.228", "H 1.586 2.113 -1.537", "H 1.317 3.640 -1.596", "H -1.378 1.995 0.482", "H 1.385 1.121 2.084", "H -2.329 0.092 0.385", "H -3.258 1.230 -0.124"], "saddle 3": ["F 3.478 0.528 1.014", "Si 2.111 0.852 0.257", "F 1.284 1.949 1.099", "N 1.302 -0.372 -0.547", "Si 0.871 -2.006 -0.164", "N -0.425 -1.988 1.004", "Si -0.340 -0.940 2.392", "N 1.320 -0.411 2.457", "F 2.635 1.814 -0.933", "O -1.823 1.185 -1.684", "O -2.595 -0.962 -0.564", "O -1.288 2.881 0.175", "O 0.295 0.695 -3.136", "H 1.057 -0.095 -1.509", "H 0.400 -2.646 -1.411", "H 2.049 -2.733 0.363", "H -0.848 -2.903 1.186", "H -0.824 -1.698 3.570", "H -1.148 0.289 2.228", "H 1.503 0.383 3.075", "H -1.985 2.875 0.852", "H 2.007 -1.136 2.683", "H -1.000 1.018 -2.251", "H -2.115 0.293 -1.246", "H -1.864 -1.353 -0.020", "H -2.841 -1.650 -1.203", "H -1.590 1.849 -0.940", "H -0.474 2.634 0.647", "H 0.098 0.163 -3.925", "H 0.752 1.486 -3.467"], "the products' complex": ["F 3.108 0.036 0.407", "Si 2.056 0.434 -0.830", "F 3.264 0.441 -1.923", "N 0.870 1.019 -2.288", "Si -0.578 2.055 -1.911", "N -1.414 1.459 -0.542", "Si -2.587 0.228 -0.476", "N -1.711 -1.321 -0.016", "F 1.734 1.876 -0.123", "O -0.246 1.701 2.161", "O -0.524 -1.054 2.511", "O 1.100 -0.886 -0.645", "O 1.599 -2.499 1.511", "H 0.574 0.173 -2.792", "H -0.050 3.410 -1.698", "H -1.452 1.953 -3.095", "H -1.019 1.712 0.384", "H -3.166 -0.026 -1.805", "H -3.577 0.405 0.599", "H -2.257 -2.179 -0.171", "H -0.819 -1.401 -0.539", "H -0.878 -1.390 3.349", "H 1.451 1.526 -2.970", "H 0.660 1.863 1.856", "H -0.282 0.734 2.339", "H 0.273 -1.601 2.312", "H 1.353 -1.492 0.095", "H -1.417 -1.306 0.993", "H 1.447 -3.451 1.404", "H 2.485 -2.423 1.902"], "intermediate 3": ["F -0.174 -0.770 2.449", "Si -0.177 -1.828 1.191", "F 0.752 -2.900 2.073", "N -1.410 -0.531 0.329", "Si -1.963 -0.813 -1.362", "N -0.489 -0.619 -2.230", "Si 1.018 -1.376 -1.796", "N 0.977 -1.717 -0.087", "F -1.435 -2.865 1.160", "O 2.671 0.591 0.863", "O 0.027 2.273 -1.728", "O 0.940 2.473 0.662", "O -0.754 2.027 2.555", "H -2.222 -0.480 0.958", "H -2.566 -2.159 -1.382", "H -2.938 0.223 -1.751", "H -0.594 -0.450 -3.236", "H 1.235 -2.642 -2.536", "H 2.130 -0.450 -2.112", "H 2.179 -0.218 0.609", "H -0.679 1.070 2.726", "H 1.644 1.732 0.764", "H 2.957 0.440 1.778", "H 1.750 -2.357 0.127", "H -0.150 1.332 -1.952", "H -0.812 2.736 -1.879", "H 0.529 2.390 -0.274", "H -0.985 0.405 0.388", "H -1.685 2.170 2.321", "H 0.222 2.313 1.372"]}, "run_times": ["search by a learned potential (OrbMol-v2) plus a model of solvation (30 atoms): 1,060 s on 32 vCPUs (AMD EPYC).", "convergence of saddles, with the descents to their ends, by B3LYP-D4 in C-PCM water, in PySCF, 7 runs (30 atoms): 427 to 1,016 s each on 16 vCPUs (AMD EPYC, Intel Xeon).", "relaxation of the lowest candidates by B3LYP-D4 in C-PCM water, in PySCF, 5 runs (30 atoms): 409 to 610 s each on 16 vCPUs (AMD EPYC).", "vibrations by B3LYP-D4 in C-PCM water, in PySCF, 8 runs (30 atoms): 690 to 1,238 s each on 32 vCPUs (AMD EPYC, Intel Xeon).", "def2-TZVPD single points in PySCF, in four functionals in SMD water, and in ωB97M-V also in C-PCM and a vacuum, 11 runs (30 atoms): 595 to 875 s each on 8 vCPUs (AMD EPYC, Intel Xeon).", "search by a learned potential (OrbMol-v2) plus a model of solvation, 3 runs (15 to 17 atoms): 123 to 392 s each on 16 vCPUs (AMD EPYC).", "relaxation of the lowest candidates by B3LYP-D4 in C-PCM water, in PySCF, 2 runs (15 to 17 atoms): 96 to 250 s each on 8 vCPUs (AMD EPYC).", "vibrations by B3LYP-D4 in C-PCM water, in PySCF, 2 runs (15 to 17 atoms): 188 to 343 s each on 16 vCPUs (Intel Xeon).", "relaxation of the lowest candidates by B3LYP-D4 in C-PCM water, in PySCF, 2 runs (2 to 15 atoms): 12 to 165 s each on 4 vCPUs (AMD EPYC, Intel Xeon).", "vibrations by B3LYP-D4 in C-PCM water, in PySCF, 2 runs (2 to 15 atoms): 7 to 311 s each on 4 vCPUs (AMD EPYC).", "search by a learned potential (OrbMol-v2) plus a model of solvation (2 atoms): 11 s on 4 vCPUs (AMD EPYC).", "def2-TZVPD single points in PySCF, in four functionals in SMD water, and in ωB97M-V also in C-PCM and a vacuum, 4 runs (2 to 17 atoms): 11 to 295 s each on 4 vCPUs (AMD EPYC)."]}